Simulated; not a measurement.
{"formula": "FeIr2", "space_group": "C2/m", "property": "altermagnetism and spin splitting", "method": {"name": "r²SCAN", "program": "dft", "known_error": "Its classing of a given order agreed with a second analysis for all 137 antiferromagnets in our tests, so it is as sure as the calculated order and structure."}, "notes": ["The values leave out spin–orbit coupling.", "The remaining notes are on the crystal's structure and ground state.", "r²SCAN puts the magnetic metals Cr, Fe and Co too low in energy beside many of their compounds, so one that has been made can seem unstable, most of all where that element is among its competing phases.", "r²SCAN can give a metal moments that are too large, or that the real one lacks, and can choose the wrong order."], "structure": {"cell": {"a": 9.765, "b": 2.714, "c": 6.364, "beta": 104.94}, "sites": [["Fe", "4i", 0.032, 0, 0.3036], ["Ir", "4i", 0.31, 0, 0.3669], ["Ir", "4i", 0.3624, 0, 0.9753]], "relaxed_in": "r²SCAN", "starting_structure": "a calculated one from the Alexandria database"}, "values": {"is_altermagnet": false, "largest_spin_moment_within_a_sphere_μB": 3.11}, "ground_state": {"method": "r²SCAN", "program": "dft", "energy_above_hull_meV_per_atom": 50, "magnetic_order": "antiferromagnetic"}, "notes_on_the_results": {"notes": ["In the calculated order, spins are parallel out to 2.71 Å, and opposed in all of the Fe–Fe pairs at 2.73 Å and in none at 3.75 Å. The real crystal's pattern can be another.", "It isn't an altermagnet, since a translation takes one spin's atoms to the other's, which makes the two spins' bands the same at every k-point. None of the orders that were searched is one."]}}